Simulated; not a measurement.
{"formula": "MnPtAsO6", "space_group": "C2/c", "property": "phonon spectrum", "method": {"name": "harmonic phonons by finite displacements in r²SCAN+U", "program": "The DFT code for the forces and phonopy 4.13 for the interpolation, with our own scripts for the force constants and sums", "known_error": "In our tests on crystals that r²SCAN makes magnetic metals, the highest optical frequency at Γ, without any longitudinal shift, was typically 4% from the measured one and at worst 19% (12 crystals), but it gave a stable ferromagnet (hcp Co) a large imaginary mode in two programs."}, "notes": ["The force constants are from frozen waves at 6 distinct wavevectors, on a superlattice that is at least 9 Å across.", "The electrons are smeared by 0.15 eV, which weakens any anomaly that comes from the Fermi surface.", "On a superlattice under 10 Å across the displacements may be off by 5% or more, since it has few of the long waves on which they rest.", "The sums over the modes are given whether or not the crystal survives to each temperature, and leave out anharmonicity, thermal expansion, the electrons' part and the spins' part.", "The k-points can move a metal's low modes far: in our tests a denser mesh raised one by half in one metal, and made a large imaginary one real in another.", "An instability that the Fermi surface causes between the calculated wavevectors could be missed, as could a weak one to a uniform strain.", "The Debye temperature is that of a Debye spectrum with the same mean frequency, and can lie far from the usual one, which rests on the sound waves.", "The dispersion's lines are in the reciprocal axes of the conventional cell, and run from Γ up to the wave that doubles the primitive cell. A point with * is interpolated, which is least sure for the lowest branches, and can make a real mode imaginary. On a superlattice under 10 Å across, a low mode with * can be off by half or more, as one was in our test of HfVGe.", "Wavevectors q are in the reciprocal axes of the conventional cell. After ≡ comes the shortest equivalent one.", "The values leave out spin–orbit coupling.", "The remaining notes are on the crystal's structure and ground state.", "r²SCAN+U can choose the wrong magnetic order, or give one to a crystal that really has none.", "With a U, an order of the d orbitals can distort a crystal far more than it really does."], "caution": "Some of these results are doubtful; see the notes after them.", "values": {"has_imaginary_modes": false, "highest_frequency_cm-1": 690, "optical_frequencies_at_gamma_cm-1": [80, 86, 117, 170, 177, 200, 210, 211, 239, 240, 260, 265, 285, 285, 300, 311, 316, 348, 348, 349, 353, 374, 383, 398, 405, 417, 434, 489, 495, 515, 533, 537, 540, 550, 557, 581, 586, 602, 611, 619, 622, 623, 632, 638, 640, 642, 651, 669, 670, 678, 681], "frequencies_at_zone_boundary_cm-1": {"q = (0, 0, 1/2)": [45, 45, 61, 61, 84, 84, 184, 184, 198, 198, 240, 240, 265, 265, 269, 269, 276, 276, 309, 309, 346, 346, 349, 349, 390, 390, 400, 400, 422, 422, 506, 506, 509, 509, 542, 542, 550, 550, 584, 584, 613, 613, 621, 621, 627, 627, 642, 642, 656, 656, 659, 659, 680, 680], "q = (1/2, 1/2, 0)": [100, 106, 114, 117, 142, 170, 171, 172, 188, 189, 203, 216, 231, 243, 251, 253, 278, 291, 307, 309, 311, 325, 345, 360, 363, 382, 387, 413, 423, 449, 488, 510, 523, 531, 535, 546, 557, 572, 572, 586, 605, 617, 619, 622, 625, 634, 638, 640, 654, 662, 665, 679, 681, 687], "q = (1/2, 1/2, 1/2)": [100, 106, 115, 117, 146, 150, 174, 184, 190, 191, 209, 211, 215, 241, 251, 253, 277, 291, 311, 314, 325, 333, 337, 340, 377, 385, 396, 399, 431, 441, 499, 504, 518, 522, 542, 551, 567, 569, 572, 594, 599, 605, 616, 619, 622, 637, 637, 645, 659, 660, 674, 678, 681, 681], "q = (1, 0, 0) ≡ (0, 1, 0)": [103, 108, 111, 126, 153, 164, 169, 177, 177, 188, 209, 223, 238, 251, 256, 260, 275, 285, 294, 314, 320, 324, 347, 350, 377, 379, 386, 401, 439, 452, 476, 504, 523, 523, 526, 558, 559, 575, 579, 596, 601, 613, 619, 622, 626, 628, 636, 636, 660, 661, 670, 680, 686, 686], "q = (1, 0, 1/2) ≡ (0, 1, 1/2)": [111, 111, 119, 119, 158, 158, 168, 168, 184, 184, 214, 214, 248, 248, 254, 254, 278, 278, 310, 310, 323, 323, 349, 349, 377, 377, 392, 392, 446, 446, 493, 493, 516, 516, 542, 542, 576, 576, 584, 584, 596, 596, 624, 624, 631, 631, 640, 640, 663, 663, 671, 671, 687, 687]}, "dispersion_cm-1": {"(ζ, 0, 0)": {"ζ = 0": [0, 0, 0, 80, 86, 117, 170, 177, 200, 210, 211, 239, 240, 260, 265, 285, 285, 300, 311, 316, 348, 348, 349, 353, 374, 383, 398, 405, 417, 434, 489, 495, 515, 533, 537, 540, 550, 557, 581, 586, 602, 611, 619, 622, 623, 632, 638, 640, 642, 651, 669, 670, 678, 681], "ζ = 1/2*": [107, 108, 116, 127, 158, 160, 168, 177, 179, 184, 197, 223, 231, 233, 257, 258, 276, 286, 307, 315, 320, 327, 334, 363, 375, 376, 383, 406, 424, 445, 501, 514, 515, 522, 544, 547, 560, 564, 569, 596, 597, 607, 611, 611, 625, 629, 647, 649, 661, 667, 669, 681, 682, 683], "ζ = 1": [103, 108, 111, 126, 153, 164, 169, 177, 177, 188, 209, 223, 238, 251, 256, 260, 275, 285, 294, 314, 320, 324, 347, 350, 377, 379, 386, 401, 439, 452, 476, 504, 523, 523, 526, 558, 559, 575, 579, 596, 601, 613, 619, 622, 626, 628, 636, 636, 660, 661, 670, 680, 686, 686]}, "(0, ζ, 0)": {"ζ = 0": [0, 0, 0, 80, 86, 117, 170, 177, 200, 210, 211, 239, 240, 260, 265, 285, 285, 300, 311, 316, 348, 348, 349, 353, 374, 383, 398, 405, 417, 434, 489, 495, 515, 533, 537, 540, 550, 557, 581, 586, 602, 611, 619, 622, 623, 632, 638, 640, 642, 651, 669, 670, 678, 681], "ζ = 1/2*": [45, 77, 104, 116, 131, 136, 164, 180, 183, 188, 228, 233, 234, 244, 259, 276, 279, 292, 303, 319, 332, 344, 346, 364, 369, 382, 389, 398, 432, 440, 480, 506, 519, 522, 532, 557, 566, 572, 572, 588, 591, 600, 615, 620, 626, 627, 638, 645, 651, 661, 670, 674, 680, 689], "ζ = 1": [103, 108, 111, 126, 153, 164, 169, 177, 177, 188, 209, 223, 238, 251, 256, 260, 275, 285, 294, 314, 320, 324, 347, 350, 377, 379, 386, 401, 439, 452, 476, 504, 523, 523, 526, 558, 559, 575, 579, 596, 601, 613, 619, 622, 626, 628, 636, 636, 660, 661, 670, 680, 686, 686]}, "(0, 0, ζ)": {"ζ = 0": [0, 0, 0, 80, 86, 117, 170, 177, 200, 210, 211, 239, 240, 260, 265, 285, 285, 300, 311, 316, 348, 348, 349, 353, 374, 383, 398, 405, 417, 434, 489, 495, 515, 533, 537, 540, 550, 557, 581, 586, 602, 611, 619, 622, 623, 632, 638, 640, 642, 651, 669, 670, 678, 681], "ζ = 1/4*": [23, 29, 47, 71, 79, 108, 178, 181, 200, 204, 220, 246, 248, 259, 267, 280, 283, 290, 309, 313, 346, 347, 348, 352, 380, 390, 396, 405, 418, 430, 495, 498, 515, 523, 541, 541, 550, 554, 582, 584, 608, 613, 619, 621, 625, 630, 636, 646, 646, 650, 666, 667, 678, 681], "ζ = 1/2": [45, 45, 61, 61, 84, 84, 184, 184, 198, 198, 240, 240, 265, 265, 269, 269, 276, 276, 309, 309, 346, 346, 349, 349, 390, 390, 400, 400, 422, 422, 506, 506, 509, 509, 542, 542, 550, 550, 584, 584, 613, 613, 621, 621, 627, 627, 642, 642, 656, 656, 659, 659, 680, 680]}}, "density_of_states": {"bin_width_cm-1": 40, "percent_of_modes": [0, 1, 5, 4, 8, 5, 7, 6, 7, 7, 4, 1, 5, 7, 8, 11, 10, 3]}, "mean_frequency_cm-1": 412, "mean_frequency_by_element_cm-1": {"Mn": 233, "Pt": 208, "As": 296, "O": 495}, "debye_temperature_of_the_mean_frequency_K": 790, "widest_gap_cm-1": 24, "branch_groups": [{"branches": 30, "range_cm-1": [0, 452], "kinetic_energy_percent": {"O": 45, "Mn": 20, "As": 18, "Pt": 18}}, {"branches": 24, "range_cm-1": [476, 690], "kinetic_energy_percent": {"O": 94}}], "zero_point_energy_meV_per_atom": 76.6, "vibrational_free_energy_meV_per_atom": {"50 K": 76, "100 K": 76, "200 K": 69, "298 K": 56, "600 K": -17, "1000 K": -168}, "vibrational_entropy_J_per_K_mol_atoms": {"50 K": 0.7, "100 K": 3.1, "200 K": 9.5, "298 K": 15.7, "600 K": 30.1, "1000 K": 42.1}, "isochoric_heat_capacity_J_per_K_mol_atoms": {"50 K": 1.7, "100 K": 5.7, "200 K": 13.1, "298 K": 17.8, "600 K": 22.7, "1000 K": 24.1}, "isochoric_specific_heat_at_298_K_J_per_g_K": 0.38, "mean_on_site_force_constant_N_per_m": {"Mn": 199, "Pt": 771, "As": 468, "O": 254}, "rms_displacement_along_one_axis_at_298_K_Å": {"Mn": 0.064, "Pt": 0.053, "As": 0.056, "O": 0.071}, "rms_displacement_along_one_axis_at_0_K_Å": {"Mn": 0.039, "Pt": 0.025, "As": 0.032, "O": 0.051}, "rms_displacement_by_axis_at_298_K_Å": {"Mn": {"a": 0.067, "b": 0.058, "c": 0.069}, "Pt": {"a": 0.046, "b": 0.047, "c": 0.063}, "As": {"a": 0.052, "b": 0.051, "c": 0.063}, "O": {"a": 0.068, "b": 0.069, "c": 0.077}}}, "structure": {"cell": {"a": 5.048, "b": 8.452, "c": 8.714, "beta": 93.64}, "sites": [["Mn", "4a", 0, 0, 0], ["Pt", "4e", 0, 0.3307, 0.25], ["As", "4e", 0, 0.6634, 0.25], ["O", "8f", 0.139, 0.49, 0.6341], ["O", "8f", 0.1492, 0.1805, 0.6327], ["O", "8f", 0.1826, 0.1673, 0.1284]], "relaxed_in": "r²SCAN+U (U = 1.7 eV on Mn)", "starting_structure": "a calculated one from the Alexandria database"}, "ground_state": {"method": "r²SCAN+U", "program": "dft", "energy_above_hull_meV_per_atom": 50, "magnetic_order": "ferromagnetic", "kind_of_order_is_decided_in_this_method": false}, "notes_on_the_results": {"notes": ["The zone's boundary is listed only where a wave doubles the cell. The softest mode there has 49% of its kinetic energy on Pt, 23% on O and 19% on As.", "It's calculated as a metal, without LO–TO splitting, so if the real crystal has a gap, the top of each band of modes may be too low.", "The forces are those of its calculated ferromagnetic order at 0 K.", "Its d or f orbitals are ordered, and how its modes split depends on which of their states the search found.", "The remaining notes are on the crystal's structure and ground state.", "The crystal's relaxation began in space group P-31c with 18 atoms in the primitive cell, and didn't keep that symmetry.", "The gap depends on the magnetic order: on the k-points of the final runs in r²SCAN+U, an order with opposed spins at +10.1 meV per Mn has a gap of about 0.3 eV, where the given order has none.", "The crystal comes out as a metal with its U, which suits insulators: a U favours moments, and an order of charges or orbitals that would open a gap can be missed."]}, "run_times": {"this_property": ["r²SCAN+U single point, 134 runs (spin-polarised): from 22 s (18 atoms, 256 k-points) to 2.8 min (36 atoms, 128 k-points) on 16 vCPUs, summing to 3.5 h.", "phonopy, phonon spectrum and thermal properties from given force constants (18 atoms): 3 s on 4 vCPUs (AMD EPYC).", "phonopy, phonon density of states from given force constants (18 atoms): 2 s on 4 vCPUs (AMD EPYC).", "phonopy, phonon dispersion from given force constants (18 atoms): 2 s on 4 vCPUs (AMD EPYC).", "Together these used 57 vCPU-hours."]}}